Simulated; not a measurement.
{"film": "amorphous AlN", "guest": "Be", "method": "Plane-wave PAW DFT in our DFT code, at Γ, in fixed periodic cells with one added atom of the guest. Many starts were proposed by a learned potential, and r²SCAN found every structure here, with a cutoff of 330 eV, coarse grids and a held total spin. Energies are single points at those structures, with a free spin and the program's search for lower electronic states, in r²SCAN, r²SCAN+rVV10 and PBEsol at 570 eV, and in HSE06 and DD-PBE0 at 510 eV. (The cutoffs are smooth, and the program's warnings quote their upper ends, 10% higher.) Another method may prefer another site, spin or path than r²SCAN's. DD-PBE0 is PBE0 with 1/ε∞ of exact exchange, here 0.23. A full shell with a wide gap was tested for a magnetic state only in r²SCAN. There is no spin–orbit coupling, and no thermal or zero-point term. A cell's highest filled and lowest empty Kohn–Sham levels are given where they lie at the guest, shifted for its images, which can put them outside the gap.", "cells": "The film is modelled by 6 periodic cells, with no surface, which were chosen from 12 for a low energy and a wide gap. First the learned potential PET-MAD-S 1.6 quenched them from the melt at a median rate of about 100 K/ps, with springs to keep hot anions from pairing. r²SCAN, in an earlier build of our DFT code, then aged each by keeping whichever of over 100 local disturbances lowered it, and r²SCAN+rVV10 relaxed it to zero stress. This record uses 3 of them.", "check_against_measurements": "We found no measured energy of solution or charge level to check these against. Ten ions' bonds in silica, two silicate glasses and As₂Se₃ were a mean of 3.7% from those in X-ray absorption, and mostly too long, which missed our mark of 3%. The measured ions have compensating charges nearby, which these lack, and six are in a glass of another composition.", "known_errors": "Cells scatter by a median 0.14 eV, and in 10 trials another seed's first search moved the stablest energy by a mean of 0.15 eV (each about 6% of a typical one), and at worst by 0.65 eV. In cells four times as large, 9 energies at charge +1 moved by a mean of 0.02 eV (about 1%), 16 at +2 by 0.10 eV (2%), and 10 at higher charges by 0.25 eV (5%), and at worst by 0.53 eV. About a tenth of charged sites have a potential that is centred away from the guest, and can be further off. VASP's r²SCAN, at the same structures, differed from 21 energies of solution by a mean of 0.04 eV (1.5%). A search twice as hard found a site over 0.1 eV lower for 16 of 81 charges, and ended that much higher for 3. Real films have rarer and deeper sites, and other defects, than a few small cells do, and their density may differ.", "film_alone": {"atoms_in_a_cell": {"Al": 54, "N": 54}, "density_g_per_cm3": 3.11, "r²SCAN_permittivity_at_Γ_as_a_median_of_three_cells": {"static": 9.71, "optical": 4.26}, "gap_at_Γ_eV": {"r²SCAN": 2.81, "r²SCAN+rVV10": 2.77, "PBEsol": 2.27, "HSE06": 3.54, "DD-PBE0": 4.12}}, "definitions": "An energy of solution is that of moving one atom from its own crystal (hcp Be, relaxed in each semilocal method on a dense mesh), or from the vacuum, to the lowest site found in a cell. Any electrons go to or from the middle of that method's gap. A real contact sets another Fermi level, and each eV higher adds the charge × 1 eV, so a negative energy needn't mean that the metal dissolves. A charge is the whole cell's, and needn't be the guest's oxidation state. Its images are corrected by Kumagai and Oba's scheme. Charges from 0 to +2 were tried. A learned potential relaxed over 100 starts in a cell, in its voids and its bonds, and at each charge r²SCAN relaxed the lowest few and some others. The guest replaces no atom, so a slow reaction with the film could end lower. A charge has values only if r²SCAN leaves no loose electron, hole or spin in the film in at least half of the cells, though the film's own bonds may take up or give a pair of electrons. A level under 0 or over the gap lies in a band. Two of the film's atoms count as bonded up to 0.33 Å over their covalent radii's sum, unless both are Si, Ge, B or P and they share two or more N, O or C neighbours. A bond is listed as broken or made only if their distance also changes by over 0.5 Å, and a metal's contacts with metals, Si or Ge aren't listed.", "stablest_charge_at_mid-gap": {"r²SCAN": "+2", "r²SCAN+rVV10": "+2", "PBEsol": "+2", "HSE06": "+2", "DD-PBE0": "+2"}, "its_mean_energy_of_solution_eV": {"from_its_crystal": {"r²SCAN": -0.51, "r²SCAN+rVV10": -0.6, "PBEsol": -0.77}, "from_the_free_atom": {"r²SCAN": -4.3, "r²SCAN+rVV10": -4.48, "PBEsol": -4.75, "HSE06": -4.74, "DD-PBE0": -4.72}}, "mean_charge_levels_over_the_valence_edge_eV": {"r²SCAN": {"+2/0": 1.67}, "r²SCAN+rVV10": {"+2/0": 1.66}, "PBEsol": {"+2/0": 1.44}, "HSE06": {"+2/0": 2.26}, "DD-PBE0": {"+2/0": 2.54}}, "methods_agree_on": {"the_stablest_charge": true, "the_sign_from_its_crystal": true, "the_sign_from_the_free_atom": true}, "by_charge": {"0": {"mean_from_its_crystal_eV": {"r²SCAN": 0.03, "r²SCAN+rVV10": -0.04, "PBEsol": -0.15}, "mean_from_the_free_atom_eV": {"r²SCAN": -3.77, "r²SCAN+rVV10": -3.93, "PBEsol": -4.14, "HSE06": -3.76, "DD-PBE0": -3.75}, "r²SCAN_lowest_sites": {"cell 1": {"from_its_crystal_eV": 0.59, "film's_bonds_changed": {"broken": {"Al–N": 1}}, "neighbours_Å": "N 1.60, N 1.61, N 1.95, Al 2.21", "cell's_moment_μB": 0, "atoms_within_3.6_Å_of_the_guest_xyz": "N 1.54 0.14 -0.43; N -0.51 -0.38 1.48; N -1.40 -0.66 -1.20; Al -1.34 -1.71 0.42; N -0.44 2.23 -1.05; Al -0.86 0.85 -2.20; Al 1.36 2.03 -0.72; Al 2.31 -0.43 1.26; Al 1.93 -0.78 -2.12; Al -1.21 0.97 2.55; N -0.16 -3.12 0.18; Al -3.15 -0.15 -0.68; Al -1.75 2.72 0.22; N 0.57 0.14 -3.22; Al 0.06 -1.13 3.15; N 1.65 -1.82 2.49; N -1.04 2.77 2.00"}, "cell 2": {"from_its_crystal_eV": 0.02, "film's_bonds_changed": {"broken": {"Al–N": 5}, "made": {"Al–N": 2}}, "neighbours_Å": "N 1.62, N 1.70, N 1.74, N 2.26, Al 2.32", "guest's_Bader_charge_e": 1.71, "cell's_moment_μB": 0, "atoms_within_3.6_Å_of_the_guest_xyz": "N 0.11 0.60 1.51; N -1.61 -0.48 -0.28; N 1.04 0.44 -1.33; N 0.97 -1.96 0.58; Al -1.67 -0.05 1.55; Al 1.26 -1.53 -1.20; Al 1.39 -0.73 1.95; Al 1.10 2.25 -0.57; Al -2.07 1.18 -1.07; N -0.84 2.62 -0.71; Al -1.59 -1.22 -2.03; Al 0.04 0.72 -3.03; N -0.04 -2.25 -2.26; Al 0.86 2.02 2.41; N -1.78 0.43 -2.76; N 2.08 2.49 1.03; Al -1.44 2.98 1.07; N -2.53 1.55 1.88; Al 2.84 0.35 -2.17"}, "cell 3": {"from_its_crystal_eV": -0.53, "film's_bonds_changed": {"broken": {"Al–N": 1}}, "neighbours_Å": "N 1.67, N 1.78, N 1.81, Al 2.29, Al 2.39, Al 2.46", "guest's_Bader_charge_e": 1.63, "cell's_moment_μB": 0, "highest_filled_level": {"over_the_film's_valence_edge_eV": 0.87, "share_on_the_guest": 0.15}, "atoms_within_3.6_Å_of_the_guest_xyz": "N -0.55 0.97 -1.24; N -1.34 -0.16 1.16; N 0.48 -1.71 -0.33; Al -1.96 1.18 0.03; Al -1.19 -1.90 0.72; Al 1.55 1.62 0.84; Al 1.95 -1.10 1.03; Al -0.23 0.11 2.62; Al -0.75 -1.99 -1.78; Al 0.23 2.59 -1.60; Al -0.32 0.63 -3.03; N 3.05 0.43 0.62; N 1.33 -1.04 2.79; N -2.45 -2.04 -0.78; N 1.89 2.64 -0.85; Al 3.07 1.24 -1.13; N 0.20 -1.21 -3.29"}}}, "+2": {"mean_from_its_crystal_eV": {"r²SCAN": -0.51, "r²SCAN+rVV10": -0.6, "PBEsol": -0.77}, "mean_from_the_free_atom_eV": {"r²SCAN": -4.3, "r²SCAN+rVV10": -4.48, "PBEsol": -4.75, "HSE06": -4.74, "DD-PBE0": -4.72}, "r²SCAN_lowest_sites": {"cell 1": {"from_its_crystal_eV": -0.39, "charge_correction_in_that_eV": 0.59, "film's_bonds_changed": {"broken": {"Al–N": 4}, "made": {"Al–N": 3}}, "neighbours_Å": "N 1.66, N 1.74, N 1.79, Al 2.36", "guest's_Bader_charge_e": 1.72, "cell's_moment_μB": 0, "atoms_within_3.6_Å_of_the_guest_xyz": "N 1.34 0.92 0.33; N -1.43 0.34 -0.93; N -0.31 -1.69 0.51; Al -1.27 -1.60 -1.17; Al -0.81 -0.82 2.21; Al 2.21 0.60 -1.37; Al -0.70 1.89 -1.85; Al 0.81 2.72 0.55; Al -2.71 0.95 0.41; N 0.85 1.19 -2.54; N -2.10 0.40 2.03; Al 2.42 0.17 1.87; N 0.75 -0.04 2.98; N 2.44 -1.28 -1.64; Al 1.03 -3.02 0.64; N -0.10 -2.01 -2.57; Al 0.46 -0.43 -3.39; N -0.35 3.37 -0.77"}, "cell 2": {"from_its_crystal_eV": -0.74, "charge_correction_in_that_eV": 0.67, "film's_bonds_changed": {"broken": {"Al–N": 2}, "made": {"Al–N": 1}}, "neighbours_Å": "N 1.60, N 1.67, N 1.79, Al 2.28", "guest's_Bader_charge_e": 1.71, "cell's_moment_μB": 0, "atoms_within_3.6_Å_of_the_guest_xyz": "N -1.00 -0.15 1.24; N -0.20 0.91 -1.39; N 1.75 -0.34 0.07; Al 1.67 1.38 -0.73; Al 1.59 -1.79 -1.16; Al -0.45 -1.58 2.28; Al -1.77 1.96 -0.98; Al -1.12 1.63 2.01; Al -2.78 -0.59 0.58; Al 0.00 -0.04 -3.05; N -1.02 2.86 0.55; Al 2.34 -0.83 1.88; N 0.31 -3.18 -1.00; N 1.33 -2.31 2.07; N 1.71 -0.91 -2.77; N -3.26 1.04 -0.24; N 2.11 2.65 0.65; Al -1.32 -3.23 -0.04; N -2.77 -2.11 -0.63"}, "cell 3": {"from_its_crystal_eV": -0.38, "charge_correction_in_that_eV": 0.73, "film's_bonds_changed": {"broken": {"Al–N": 3}, "made": {"Al–N": 2}}, "neighbours_Å": "N 1.59, N 1.67, N 1.71", "guest's_Bader_charge_e": 1.71, "cell's_moment_μB": 0, "atoms_within_3.6_Å_of_the_guest_xyz": "N -0.59 1.15 0.92; N 0.47 -1.59 -0.23; N 0.24 0.75 -1.52; Al 1.24 -0.77 -1.79; Al 0.35 2.26 -0.49; Al -1.27 -2.02 -0.83; Al -1.41 0.68 -2.28; Al 0.27 1.94 2.31; N -2.19 -0.93 -1.91; Al -2.38 1.07 1.60; Al 0.34 -3.30 0.59; N -2.64 -2.08 0.51; N 2.10 2.80 0.04; Al -1.93 -1.97 2.21"}}}}, "charges_with_no_value": {"+1": "In r²SCAN an electron lies in the film, away from the guest, in most or all of the cells."}, "doubts": ["Some of these results are doubtful; see the notes after them."], "notes_on_the_results": {"doubts": ["At charge +2 in cell 1, the film ends 0.13 eV lower in r²SCAN once the guest is taken out again, and that gain isn't counted."]}, "run_times": ["the guest's starting places, by geometry alone, 3 runs: 6 to 10 s each on 4 vCPUs (AMD EPYC 9755).", "relaxations with a learned potential, and not DFT, 18 runs (109 atoms): 5 to 15 s each on one shared H100.", "relaxations at each charge, in r²SCAN at the searches' cutoff, in our DFT code, 3 runs (109 atoms): 29 to 69 s each on one H100.", "single points in r²SCAN, then r²SCAN+rVV10, then PBEsol, with the search for lower states, in our DFT code, 9 runs (108 to 109 atoms): 38 to 128 s each on 8 vCPUs (AMD EPYC, AMD EPYC 9755).", "single points in HSE06, then DD-PBE0, with the search for lower states, in our DFT code, 3 runs (108 atoms): 12 to 17 s each on one H200.", "relaxations at each charge, in r²SCAN at the searches' cutoff, in our DFT code (109 atoms): 44 s on 4 vCPUs (AMD EPYC 9755).", "single points in HSE06, then DD-PBE0, with the search for lower states, in our DFT code, 6 runs (109 atoms): 12 to 28 s each on one H100.", "relaxations of the film with the guest taken out, in r²SCAN at the searches' cutoff, in our DFT code, 3 runs (108 atoms): 104 to 234 s each on 4 vCPUs (AMD EPYC 9755).", "single points in r²SCAN, with the search for lower states, in our DFT code, 3 runs (108 atoms): 34 to 44 s each on 8 vCPUs (AMD EPYC 9755).", "the free atom in r²SCAN, in our DFT code (1 atoms): 161 s on 8 vCPUs (AMD EPYC).", "the free atom in r²SCAN+rVV10, in our DFT code (1 atoms): 165 s on 8 vCPUs (AMD EPYC).", "the free atom in PBEsol, in our DFT code (1 atoms): 28 s on 8 vCPUs (AMD EPYC).", "the free atom in HSE06, in our DFT code (1 atoms): 61 s on 8 vCPUs (AMD EPYC).", "the free atom in DD-PBE0, in our DFT code (1 atoms): 38 s on 8 vCPUs (AMD EPYC 9755).", "the guest's own crystal, relaxed in r²SCAN, in our DFT code (2 atoms): 19 s on 8 vCPUs (AMD EPYC).", "the guest's own crystal, relaxed in r²SCAN+rVV10, in our DFT code (2 atoms): 23 s on 8 vCPUs (AMD EPYC).", "the guest's own crystal, relaxed in PBEsol, in our DFT code (2 atoms): 16 s on 8 vCPUs (AMD EPYC)."]}